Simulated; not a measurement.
{"formula": "RbAg4Cl7", "space_group": "Immm", "property": "Bader charges", "method": {"name": "r²SCAN+rVV10, with Bader's analysis of the density", "program": "our DFT code", "known_error": "In our tests on over 100 crystals, our DFT code's and VASP's mean charges of an element differed by 0.01 e in the median, and by about 0.3 e at most, in perchlorates, where our DFT code's match a calculation with all the electrons."}, "notes": ["Sites are numbered by element in the order of the structure's list, and are given only where an element's atoms differ by 0.05 e or more.", "A Bader charge is not an oxidation state: in a salt it's usually smaller, and in an alloy it also counts how the atoms share the space.", "Our own script averages the atoms' charges, and gives any maximum of the density on a bond between two like atoms of a non-metal or metalloid to those atoms.", "Electrons between the atoms, as in an electride, count as an atom's unless the density has a maximum there."], "caution": "The crystal's structure or ground state is in some doubt; see the notes after the results.", "structure": {"cell": {"a": 5.238, "b": 5.258, "c": 20.662}, "sites": [["Rb", "2a", 0, 0, 0], ["Ag", "4i", 0, 0, 0.3809], ["Ag", "4j", 0.5, 0, 0.2491], ["Cl", "2c", 0.5, 0.5, 0], ["Cl", "4i", 0, 0, 0.2546], ["Cl", "4j", 0.5, 0, 0.1169], ["Cl", "4j", 0.5, 0, 0.3824]], "relaxed_in": "r²SCAN+rVV10", "starting_structure": "a calculated one from the Alexandria database"}, "values": {"mean_charges_e": {"Rb": 0.89, "Ag": 0.74, "Cl": -0.55}, "charges_of_unlike_sites_e": {"Ag1": 0.8, "Ag2": 0.68, "Cl1": -0.52, "Cl2": -0.52, "Cl3": -0.57, "Cl4": -0.57}, "mean_basin_volumes_Å3": {"Rb": 28.9, "Ag": 16.9, "Cl": 26.9}}, "ground_state": {"method": "r²SCAN+rVV10", "program": "our DFT code", "energy_above_hull_meV_per_atom": 19, "magnetic_order": "none"}, "notes_on_the_results": {"notes": ["The remaining notes are on the crystal's structure and ground state.", "The crystal's structure is within 0.1 Å of space group I4/mmm.", "The crystal's relaxation began in space group Imm2 with 12 atoms in the primitive cell, and ended within 0.03 Å of the higher symmetry of space group Immm.", "By the formula's charges, there are holes on its Ag or its anions, which r²SCAN+rVV10 may spread too far. So the real crystal may have moments or a gap, as most other salts with such holes do in our calculations."]}, "run_times": {"this_property": ["Our DFT code, r²SCAN+rVV10 single point with Bader charges (12 atoms, 320 k-points): 76 s on 16 vCPUs (Intel Xeon)."]}}